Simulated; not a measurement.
{"formula": "W3Te2S4", "space_group": "P3m1", "property": "relaxed structure and formation energy", "method": {"name": "r²SCAN+rVV10", "program": "our DFT code", "known_error": "On layered crystals in our tests, it missed measured formation enthalpies by 0.08 eV per atom and volumes by 1.9% on average. Its competing phases and elements may have used any of our builds. Put on one zero, their energies agreed within 0.13 meV per atom in nine of ten, but about one magnetic run in fifty ended in another state."}, "notes": ["A learned potential took the relaxation's first steps, and DFT finished it. No distortion of lower symmetry was looked for, except any that an order of spins or orbitals brings, so the crystal may be unstable against one.", "The hull is built from a list of measured and predicted phases of these elements, in the same method. Most of those were relaxed by a learned potential and then loosely by DFT, which in a few left the potential's cell as it was.", "In our tests the cohesive energies of 22 transition metals missed by 0.4 eV per atom on average, and a compound carries its elements' errors in proportion.", "A label such as W1 counts that element's sites, in the structure's order.", "The formation energy is relative to bcc W, trigonal Te and orthorhombic S₈."], "caution": "Some of these results are doubtful; see the notes after them.", "structure": {"cell": {"a": 3.278, "c": 20.281}, "sites": [["W", "1a", 0, 0, 0], ["W", "1a", 0, 0, 0.3631], ["W", "1b", "1/3", "2/3", 0.667], ["Te", "1b", "1/3", "2/3", 0.0941], ["Te", "1b", "1/3", "2/3", 0.9058], ["S", "1a", 0, 0, 0.5917], ["S", "1a", 0, 0, 0.7424], ["S", "1b", "1/3", "2/3", 0.2878], ["S", "1b", "1/3", "2/3", 0.4384]], "relaxed_in": "r²SCAN+rVV10", "before_relaxation": {"source": "a calculated one from the Alexandria database", "space_group": "P3m1", "cell": {"a": 3.3, "c": 24.534}, "sites": [["W", "1a", 0, 0, 0], ["W", "1a", 0, 0, 0.4221], ["W", "1b", "1/3", "2/3", 0.7027], ["Te", "1b", "1/3", "2/3", 0.0786], ["Te", "1b", "1/3", "2/3", 0.9214], ["S", "1a", 0, 0, 0.6401], ["S", "1a", 0, 0, 0.7653], ["S", "1b", "1/3", "2/3", 0.3595], ["S", "1b", "1/3", "2/3", 0.4847]]}}, "values": {"formation_energy_eV_per_atom": -0.55, "energy_above_hull_meV_per_atom": 99, "cohesive_energy_eV_per_atom": 5.27, "band_gap_eV": 0.0, "states_at_fermi_level_per_eV_per_atom": 0.07, "unenhanced_sommerfeld_coefficient_mJ_per_K2_per_mol_of_atoms": 0.16, "density_g_per_cm3": 8.23, "volume_Å3_per_atom": 20.97, "magnetic_order": "none", "formation_energy_with_spin_orbit_eV_per_atom": -0.524, "band_gap_with_spin_orbit_eV": 0.0, "states_at_fermi_level_with_spin_orbit_per_eV_per_atom": 0.08, "dimensions_of_bonding": 2, "is_polar": true, "nearest_neighbours_Å": {"W–S": 2.43, "W–Te": 2.69}, "neighbours": {"W1": "6 Te at 2.69 Å and 6 W at 3.28 Å [WTe₆ trigonal prism]", "W2 and W3": "6 S at 2.43 Å and 6 W at 3.28 Å [WS₆ trigonal prism]", "Te1 and Te2": "3 W at 2.69 Å", "S1, S2, S3 and S4": "3 W at 2.43 Å"}, "lowest_mixture_of_other_formulas": [{"formula": "WS2", "space_group": "P6_3/mmc", "share_of_atoms": 0.667, "formation_energy_eV_per_atom": -0.916, "structure_is_from": "the Materials Project"}, {"formula": "WTe2", "space_group": "Pmn2_1", "share_of_atoms": 0.333, "formation_energy_eV_per_atom": -0.115, "structure_is_from": "the Materials Project"}], "energy_above_that_mixture_meV_per_atom": 99}, "notes_on_the_results": {"notes": ["The values with spin–orbit coupling rest on a further run, with no atom moved. All the others leave it out. In our tests on six compounds, our DFT code and VASP differed by 0.01 eV per atom on average in the coupling's effect on the formation energy. The coupling's change in the states at the Fermi level is only rough, above all near a band's edge, since its tetrahedra aren't corrected for the bands' curvature. The states vary steeply with energy near the Fermi level, so their average can be far from the density at that level itself.", "The states at the Fermi level are averaged over about 0.1 eV. Its bands overlap so little that this average may be what gives it most of them, so they and the Sommerfeld coefficient are only rough.", "The crystal's relaxation moved far from the starting structure.", "Through its 6 Te, W1 shares edges with 6 W. Through their 6 S, W2 and W3 each share edges with 6 W.", "The strongest bonds, judged by their lengths, form layers, and the shortest contact between those is S–S at 3.64 Å.", "Another structure of this formula, one from the Materials Project in space group P-6m2, lies 14 meV per atom above the crystal.", "No lower state came from starting with parallel spins.", "Any gap is under 0.05 eV, as the valence and conduction bands touch or nearly do. They are at most 0.01 eV apart.", "With spin–orbit coupling any gap is at most 0.01 eV.", "Its bands, in r²SCAN+rVV10, touch or overlap only slightly, and that functional can close a real gap.", "The ground state's energy and bands, with and without spin–orbit coupling, are from runs with 0.005 eV of smearing, since a wider one can hold a slight gap open. Its structure was relaxed with 0.05 eV."]}, "run_times": {"relaxation_and_ground_state": ["The learned potential PET-MAD, first guess at the structure, which DFT may not use (9 atoms): 11 s on 4 vCPUs (AMD EPYC).", "Our DFT code, r²SCAN+rVV10 single point, 6 runs (9 atoms): from 16 s (225 k-points, light settings) to 34 s (225 k-points, spin-polarised, light settings) on 4 vCPUs (Intel Xeon), summing to 2.5 min.", "Our DFT code, r²SCAN+rVV10 relaxation, 3 runs (9 atoms): from 6 s (242 k-points, 5 steps) to 23 s (144 k-points, 8 steps) on 16 vCPUs, summing to 44 s.", "Our DFT code, r²SCAN+rVV10 single point with band energies (9 atoms, 288 k-points, bands at 174 k-points): 24 s on 16 vCPUs (Intel Xeon).", "Our DFT code, r²SCAN+rVV10 single point with band energies (9 atoms, 288 k-points, bands at 31 k-points): 44 s on 4 vCPUs (Intel Xeon).", "Our DFT code, r²SCAN+rVV10+SOC single point with band energies (9 atoms, 200 k-points, bands at 13 k-points): 17 s on 16 vCPUs (Intel Xeon).", "Our DFT code, r²SCAN+rVV10+SOC single point with density of states (9 atoms, 144 k-points, 1,152-point k-mesh for the density of states): 66 s on 16 vCPUs (AMD EPYC).", "Our DFT code, r²SCAN+rVV10+SOC single point with density of states (9 atoms, 144 k-points, 1,152-point k-mesh for the density of states): 5.0 min on 4 vCPUs (Intel Xeon).", "Our DFT code, r²SCAN+rVV10 single point (9 atoms, 450 k-points): 79 s on 4 vCPUs (Intel Xeon).", "Our DFT code, r²SCAN+rVV10 single point with band energies, 4 runs (9 atoms, 288 k-points): from 31 s (bands at 11 k-points) to 2.4 min (bands at 482 k-points) on 4 vCPUs (Intel Xeon), summing to 4.4 min.", "Our DFT code, r²SCAN+rVV10 single point with density of states (9 atoms, 144 k-points, 1,152-point k-mesh for the density of states): 88 s on 4 vCPUs (Intel Xeon).", "Our DFT code, r²SCAN+rVV10+SOC single point with band energies (9 atoms, 144 k-points, bands at 11 k-points): 62 s on 4 vCPUs (Intel Xeon).", "Together these used 1.8 vCPU-hours."]}}